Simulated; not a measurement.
{"series": "Core levels of the products of the adsorption of chlorinating gases on bare β-Ga₂O₃(010)", "what_changes": "the gas", "about": "These values are gathered from the members' own records, and the series may have further members that aren't given here. A pair of members is compared in the methods that have both. The methods disagree on it if two put it in opposite orders, each by more than any stated margin, and it's otherwise too close to tell if one is within that margin. Signs are counted likewise. A percentage is null where the mean size is within the margin. Agreement between methods doesn't show that they're right.", "quantities": [{"quantity": "Cl 2p3/2 binding energy from the clean face's vacuum level, in eV", "methods_and_checks": ["Plane-wave PAW DFT in VASP 6.6.1, as the difference of total energies with and without a core hole, corrected on a surface for the hole's periodic images. Each functional takes the same structure, which r²SCAN+rVV10 in our DFT code relaxed, mostly from a learned potential's proposal. Each element's binding energies are tied to one measured line, so the functionals' agreement on their size shows little, and it's their changes between members that test them. The runs have a frozen core, and on our test molecules r²SCAN's 2p shifts of Al, Si, P and S were on average 6 to 7% larger than all-electron PySCF's, by up to 0.6 eV, and some metals' were off by as large a share or more. A small shift whose initial- and final-state parts nearly cancel can be off by a larger one. A member with unlike atoms of an element gives the sort that its note names. Unless the quantity names an element, that atom can be of another element from one member to the next, as the one that binds comes first. Outside metals each face has its own zero, its vacuum level, so a change of binding energy between faces includes that of their potentials, and spectra wouldn't show it as it stands. Members can differ in their site and coverage, and their own records have the known errors."], "members": [{"member": "HCl", "note": "2p3/2 of Cl, bonded to Ga of the surface; its sort is unchecked against measurements", "r²SCAN": 204.61, "HSE06": 204.58, "PBEsol": 204.65}, {"member": "Cl2", "note": "2p3/2 of Cl, bonded to O of the surface; its own record has a doubt; its sort is unchecked against measurements. Its energy was slow to settle, probably as electrons drifted into a level that the hole pulls down, so every functional's value may include some or all of that transfer. Its values, but for PBEsol's, are from a second start, which stops sooner, with less transfer of electrons, and where a transfer is real the first may be the better.", "HSE06": 207.5, "PBEsol": 207.12}, {"member": "BCl3", "note": "2p3/2 of Cl, bonded to 2 Ga of the surface; its sort is unchecked against measurements", "r²SCAN": 205.18, "HSE06": 205.2, "PBEsol": 205.19}]}, {"quantity": "shift of the named atom's line from the free molecule's, in eV", "methods_and_checks": ["Plane-wave PAW DFT in VASP 6.6.1, as the difference of total energies with and without a core hole, corrected on a surface for the hole's periodic images. Each functional takes the same structure, which r²SCAN+rVV10 in our DFT code relaxed, mostly from a learned potential's proposal. Each element's binding energies are tied to one measured line, so the functionals' agreement on their size shows little, and it's their changes between members that test them. The runs have a frozen core, and on our test molecules r²SCAN's 2p shifts of Al, Si, P and S were on average 6 to 7% larger than all-electron PySCF's, by up to 0.6 eV, and some metals' were off by as large a share or more. A small shift whose initial- and final-state parts nearly cancel can be off by a larger one. A member with unlike atoms of an element gives the sort that its note names. Unless the quantity names an element, that atom can be of another element from one member to the next, as the one that binds comes first. Outside metals each face has its own zero, its vacuum level, so a change of binding energy between faces includes that of their potentials, and spectra wouldn't show it as it stands. Members can differ in their site and coverage, and their own records have the known errors."], "members": [{"member": "HCl", "note": "2p3/2 of Cl, bonded to Ga of the surface; counted from free HCl's Cl bonded to H; its sort is unchecked against measurements", "r²SCAN": -2.78, "HSE06": -2.81, "PBEsol": -2.74}, {"member": "Cl2", "note": "2p3/2 of Cl, bonded to O of the surface; counted from free Cl2's Cl bonded to Cl; its own record has a doubt; its sort is unchecked against measurements. Its energy was slow to settle, probably as electrons drifted into a level that the hole pulls down, so every functional's value may include some or all of that transfer. Its values, but for PBEsol's, are from a second start, which stops sooner, with less transfer of electrons, and where a transfer is real the first may be the better.", "HSE06": -0.39, "PBEsol": -0.79}, {"member": "BCl3", "note": "1s of B in BCl2, bonded to 2 Cl, and to 2 O of the surface; counted from free BCl3's B bonded to 3 Cl; its sort is unchecked against measurements", "r²SCAN": -0.66, "HSE06": -0.7, "PBEsol": -0.71}]}, {"quantity": "shift from the substrate's own line, of a surface atom that the species has changed, in eV", "methods_and_checks": ["Plane-wave PAW DFT in VASP 6.6.1, as the difference of total energies with and without a core hole, corrected on a surface for the hole's periodic images. Each functional takes the same structure, which r²SCAN+rVV10 in our DFT code relaxed, mostly from a learned potential's proposal. Each element's binding energies are tied to one measured line, so the functionals' agreement on their size shows little, and it's their changes between members that test them. The runs have a frozen core, and on our test molecules r²SCAN's 2p shifts of Al, Si, P and S were on average 6 to 7% larger than all-electron PySCF's, by up to 0.6 eV, and some metals' were off by as large a share or more. A small shift whose initial- and final-state parts nearly cancel can be off by a larger one. A member with unlike atoms of an element gives the sort that its note names. Unless the quantity names an element, that atom can be of another element from one member to the next, as the one that binds comes first. Outside metals each face has its own zero, its vacuum level, so a change of binding energy between faces includes that of their potentials, and spectra wouldn't show it as it stands. Members can differ in their site and coverage, and their own records have the known errors."], "members": [{"member": "HCl", "note": "2p3/2 of surface Ga bonded to 3 O, and to Cl of the species; its sort is unchecked against measurements", "r²SCAN": 0.0, "HSE06": -0.05, "PBEsol": 0.04}, {"member": "Cl2", "note": "2p3/2 of surface Ga bonded to 3 O, and to Cl of the species; the mean of 1 at 0.20 and 1 at 1.05 in r²SCAN; its sort is unchecked against measurements", "r²SCAN": 0.63, "HSE06": 0.63, "PBEsol": 0.62}, {"member": "BCl3", "note": "2p3/2 of surface Ga bonded to 3 O, and to Cl of the species; the mean of 2 at 0.09 and 1 at 1.07 in r²SCAN; its sort is unchecked against measurements", "r²SCAN": 0.42, "HSE06": 0.41, "PBEsol": 0.44}], "agreement": {"margin": 0.1, "all methods": {"on_each_member's_sign": {"agree": 2, "disagree": 0, "too_close_to_tell": 1}, "on_each_pair's_order": {"agree": 3, "disagree": 0}}, "HSE06 against r²SCAN": {"on_each_member's_sign": {"agree": 2, "disagree": 0, "too_close_to_tell": 1}, "on_each_pair's_order": {"agree": 3, "disagree": 0}, "mean_difference": -0.02, "mean_absolute_difference_as_percent_of_the_mean_size": 5.7, "mean_absolute_difference_in_changes_between_members_as_percent_of_their_mean_size": 7.9}, "PBEsol against r²SCAN": {"on_each_member's_sign": {"agree": 2, "disagree": 0, "too_close_to_tell": 1}, "on_each_pair's_order": {"agree": 3, "disagree": 0}, "mean_difference": 0.0167, "mean_absolute_difference_as_percent_of_the_mean_size": 6.7, "mean_absolute_difference_in_changes_between_members_as_percent_of_their_mean_size": 7.9}}}]}